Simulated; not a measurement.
{"formula": "AgCu2TaSe4", "space_group": "P-42m", "property": "refractive index and optical absorption", "method": {"name": "r²SCAN+rVV10 by independent particles, moved to HSE06's gap, without excitons, local fields, phonons or spin–orbit coupling", "program": "dft", "known_error": "In our tests on 54 crystals with direct gaps over 1.2 eV, it missed the refractive index measured below the gap by 3% on average, while Abbe numbers were about a quarter too high, and absorption near the edge was often only half the measured."}, "notes": ["The onsets share the error of HSE06's gap. In our tests on nine compounds of Cu with an early transition metal, HSE06 was usually too wide, by 0.3 eV on average, and in two such oxides of Ag it was within 0.25.", "The remaining notes are on the crystal's structure and ground state.", "r²SCAN+rVV10 puts Cu's and Ag's filled d levels too high, so such a compound's gap is typically 0.6 to 1.1 eV too narrow, and can close."], "caution": "Some of these results are doubtful; see the notes after them.", "structure": {"cell": {"a": 5.651, "c": 6.056}, "sites": [["Ag", "1a", 0, 0, 0], ["Cu", "2f", 0.5, 0, 0.5], ["Ta", "1c", 0, 0, 0.5], ["Se", "4n", 0.2555, 0.2555, 0.2748]], "relaxed_in": "r²SCAN+rVV10", "starting_structure": "a calculated one, made by putting other elements into a structure from the Materials Project or the Crystallography Open Database and relaxing it with the learned potential PET-OMat"}, "values": {"refractive_index_at_long_wavelengths": 2.57, "electronic_permittivity": 6.61, "refractive_index_at_589_nm": 2.79, "refractive_index_at_589_nm_by_polarisation": {"across c": 2.83, "along c": 2.7}, "birefringence_at_long_wavelengths": 0.093, "birefringence_at_589_nm": 0.137, "abbe_number": null, "onset_of_direct_absorption_at_1_per_μm_eV": 3.04, "onset_above_band_gap_eV": 0.72, "onset_of_direct_absorption_at_10_per_μm_eV": 3.14, "direct_absorption_at_589_nm_per_μm": 0, "efficiency_of_an_ideal_solar_cell_0.5_μm_thick_by_direct_absorption_percent": 3.1}, "ground_state": {"method": "r²SCAN+rVV10", "program": "dft", "energy_above_hull_meV_per_atom": 0, "magnetic_order": "none"}, "notes_on_the_results": {"notes": ["Every transition is moved up by 0.78 eV, which makes the least direct gap 2.98 eV, as in HSE06. The band gap in HSE06 is 2.32 eV, and without phonons nothing is absorbed between the two.", "The transition across r²SCAN+rVV10's least direct gap, at Z, is weak: its Kane energy 2|p|²/m is 0.10 eV, as a mean over polarisations (0.15 across c and 0.00 along c). That is summed over the 2 transitions within about 0.03 eV of the lowest. The first transition at that point whose mean Kane energy is 1 eV or more lies 0.65 eV higher.", "Up to 10 eV, the mean ε₂, smoothed, has peaks of 9.7 at 4.0 eV, 9.6 at 4.6 eV, 6.6 at 6.9 eV and 6.4 at 8.3 eV.", "The mean index rises by 0.2137 from 656 to 486 nm, for an Abbe number of 8.4, which doesn't count, since with phonons the crystal would absorb some of that light across its indirect gap.", "Sunlight (AM1.5G) offers 8.6 mA/cm² above the band gap of 2.32 eV, of which a film 500 nm thick on a mirror, with no reflection at its front, absorbs 1.7 by direct transitions. With only the radiative loss of a perfect absorber with that gap, a film's efficiency would be 3.1%. With so indirect a gap a real film also absorbs with a phonon's help, as silicon does, and could be far more efficient."]}, "run_times": {"this_property": ["HSE06 single point with band energies (8 atoms, 54 k-points, bands at 9 k-points): 19 s on 16 vCPUs (AMD EPYC).", "r²SCAN+rVV10 single point with independent-particle optics, 2 runs (8 atoms, 5×5×5 k-mesh): 23 s (1 k-point for the optics, 20 empty bands) and 4.0 min (42 empty bands) on 4 vCPUs (AMD EPYC).", "Together these used 22 vCPU-minutes."]}}